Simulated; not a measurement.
{"formula": "VCoRhIr", "space_group": "Pmmm", "property": "magnetic ground state among collinear orders", "method": {"name": "r²SCAN", "program": "dft", "known_error": "On metals of V to Ni other than oxides and halides in our tests, it told rightly whether a magnet has a net moment or is an antiferromagnet in 82 of 96, made strong magnets' net moments 14% too large on average, and gave moments to 13 of 22 that have no magnetic order. Its competing phases and elements may have used any of our builds. Put on one zero, their energies agreed within 0.13 meV per atom in nine of ten, but about one magnetic run in fifty ended in another state."}, "notes": ["The moments are spins alone, and a site's is that within a sphere whose radius is about 0.4 of its atom's shortest bond.", "The values with spin–orbit coupling rest on a further run, with no atom moved and the spins started along c. All the others leave it out.", "r²SCAN puts the magnetic metals Cr, Fe and Co too low in energy beside many of their compounds, so one that has been made can seem unstable, most of all where that element is among its competing phases.", "Plain r²SCAN's moments in the antiferromagnetic metals that we tested were about right where the measured ones are large, but 1 to 2 μB too high where those are about 2 μB or less. Plain r²SCAN also gives moments, small or large, to many metals that have no magnetic order."], "caution": "Some of these results are doubtful; see the notes after them.", "values": {"magnetic_order": "antiferromagnetic", "kind_of_order_is_decided_in_this_method": true, "net_moment_μB_per_formula_unit": 0.0, "site_moments_μB": {"Co": [1.56, -1.56]}, "with_spin_orbit": {"sizes_of_spin_moments_μB": {"Co": 1.56}}, "without_it_on_the_same_k_points": {"sizes_of_spin_moments_μB": {"Co": 1.57}}, "list_of_orders": [{"order": "the ground state's order (spins opposed in none of the Co–Co pairs at 3.60 Å, all at 3.77 Å and all at 3.83 Å)", "energy_meV_per_magnetic_atom": -41}, {"order": "spins opposed in all of the Co–Co pairs at 3.60 Å, none at 3.77 Å and none at 3.83 Å", "energy_meV_per_magnetic_atom": -3.2}, {"order": "Co opposed to V (spins opposed in all of the Co–V pairs at 2.69 Å, none of the Co–Co pairs at 3.60 Å, none at 3.77 Å and none at 3.83 Å) (0.8 μB on V)", "energy_meV_per_magnetic_atom": 0}]}, "structure": {"cell": {"a": 3.592, "b": 3.787, "c": 3.783}, "sites": [["V", "1a", 0, 0, 0], ["Co", "1g", 0, 0.5, 0.5], ["Rh", "1d", 0.5, 0, 0.5], ["Ir", "1f", 0.5, 0.5, 0]], "relaxed_in": "r²SCAN", "starting_structure": "a calculated one from the Alexandria database"}, "ground_state": {"method": "r²SCAN", "program": "dft", "energy_above_hull_meV_per_atom": 44}, "notes_on_the_results": {"notes": ["By their coarse meshes of k-points, the list's energies can be several meV off.", "Spins are parallel out to 3.59 Å, and opposed in all of the Co–Co pairs at 3.78 Å and in all at 5.22 Å. The spins form alternating (011) layers, 2.7 Å apart.", "This is the lowest state found from 15 collinear starts. The list's distances and energies, per Co, are from rougher runs with fewer k-points, on the structure relaxed from parallel spins. With the two compared states relaxed and with the full k-points, this state lies 45 meV per Co below the state that parallel spins led to. Some spins of a parallel start turned over by themselves, so there is no relaxed parallel state to compare with. The list leaves out further states, from +2.0 up."]}}